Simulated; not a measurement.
{"material": "amorphous SiO₂/largely crystalline HfO₂ with an oxide layer of 50% Mg and 50% W", "family": "dipole layers between amorphous silica and largely crystalline hafnia", "design": {"dopant": "Mg", "codopant": "W", "share": 50}, "added_cations_1e14_per_cm2": {"Mg": 3.63, "W": 3.63}, "method": "Learned potentials made this structure. NEP89 quenched the two films, and PET-MAD relaxed them, and then, with every mass set to 25 u, melted the middle of the stack at 5000 K, held it at 3200 K for 4.5 ps, cooled it to 1400 K in 9 ps and then to 100 K, and relaxed it. r²SCAN at 500 eV (PAW, Γ point, dipole correction) then relaxed it for up to 12 steps, towards 0.12 eV/Å. Atoms tagged 0 stayed where the potentials put them, and those tagged 2 moved as one body. The undoped stacks' and crystalline oxides' values were calculated beforehand in the DFT code, with the same PAW files. A threshold shift is the vacuum step of a blank, which is the same stack with a layer of HfO₂, less this stack's.", "check_against_measurements": "This method missed its check: for six elements, differences between mean shifts were 0.32 V off, where 0.25 was allowed and predicting no change gives 0.44. That supports a large change's direction, and not its size. The other quantities are unchecked. No measured shift was compared for W.", "limits": "There is no silicon channel, gate metal or fixed charge, and the layer was put at the interface by hand. The potentials have no explicit long-range electrostatics. PET-MAD's energies favour large dipoles more than r²SCAN's do, so it probably exaggerates differences between layers. The slab's free faces can set its gap. The melt's height is fixed by an assumed volume for each oxide, which the added thickness mostly repeats.", "note": "This is one small glass. Its step scatters from glass to glass by 0.6 to 1.2 V, depending on the layer, so only the mean of many is a prediction. A state's shares are as the DFT code divides it among the atoms, and another division would give other shares.", "zero_of_the_shifts": "The blank only adds HfO₂ to HfO₂, which should shift nothing, yet its vacuum step lies 0.26 ± 0.05 V from that of the stack with no layer, for an unknown cause. So the zero of these shifts is unsure by about that much, and those from the blank were mostly more negative than the measured ones. This layer's mean shift is negative from the blank and positive from the stack with no layer, so the calculation doesn't show which way it moves a threshold.", "threshold_shift_of_all_cells_V": {"mean": -0.218, "standard_error": 0.084, "cells": 128, "mean_from_the_stack_with_no_layer": 0.047}, "r2SCAN": {"vacuum_step_hafnia_less_silica_eV": -2.581, "slab_gap_eV": 2.051, "highest_filled_state_shares": {"Si": 0.03, "O": 0.95, "Hf": 0.0, "W": 0.0, "Mg": 0.02}, "lowest_empty_state_shares": {"Si": 0.0, "O": 0.38, "Hf": 0.08, "W": 0.54, "Mg": 0.0}, "threshold_shift_V": 0.439, "largest_force_left_eV_per_angstrom": 0.063, "dopants": {"Mg": {"effective_coordination_number": 4.43, "oxygen_bond_angstrom": 2.037, "share_of_its_oxygens_on_Si": 0.56, "share_of_its_oxygens_on_Hf": 0.31}, "W": {"effective_coordination_number": 4.61, "oxygen_bond_angstrom": 1.85, "share_of_its_oxygens_on_Si": 0.1, "share_of_its_oxygens_on_Hf": 0.65}}, "Si_O_Si_bridges": 43, "oxygens_on_one_Si": 10, "O_O_bonds": 0}, "structure_from_the_learned_potentials": {"cell_angstrom": [10.5, 10.5, 29.0], "elements": "Si Si O O O Si O Si Si O O Si O O Si O O O O O O Si O O Si Si Si Si O O O Si O O O O Si O Si O O O O O Si O O O Si O O Si O Si O O Si O O O Si O Si O O O O O Si O Si O Hf O Hf O O O O O O O O O Hf Hf Hf Hf O O O O O O O Hf Hf Hf O O O O O Hf Hf O O O O Hf O Hf O O O Hf O Hf Hf O Hf O O Hf O O O O Hf Hf Hf O Hf O O O O O Hf O Hf O O O W O O W O Mg Mg O O O O O W O O O Mg O O O O W O Mg", "tags": "110100111011100001001011010000100110001000000011011111000101111100111011111111111121212121222112112221222221222212122122121212212121112121111222111111111111111111111111", "positions_angstrom": [[3.816, 5.888, 13.046], [5.766, 7.556, 9.373], [6.332, 1.3, 5.053], [2.404, 5.115, 12.472], [5.314, 8.679, 8.261], [4.929, 1.329, 5.907], [1.468, 7.956, 13.756], [8.03, 3.757, 10.474], [0.289, 9.67, 11.166], [9.841, 3.925, 6.781], [3.804, 3.658, 10.746], [8.633, 10.359, 12.905], [9.146, 2.563, 10.684], [1.359, 10.039, 5.3], [8.41, 9.022, 7.248], [3.289, 8.158, 5.48], [5.456, 6.79, 6.277], [7.108, 6.999, 17.85], [3.045, 9.826, 7.493], [9.927, 9.384, 6.819], [4.521, 6.614, 9.857], [8.284, 3.799, 7.242], [1.205, 3.13, 11.219], [10.26, 9.994, 12.706], [10.483, 0.13, 5.945], [8.906, 5.086, 13.169], [7.74, 1.018, 5.828], [6.879, 6.454, 6.971], [4.402, 2.863, 5.987], [0.426, 1.409, 6.815], [0.398, 0.628, 10.403], [3.821, 6.833, 6.26], [3.861, 0.31, 5.217], [2.993, 4.159, 17.182], [4.588, 2.422, 18.239], [8.003, 7.577, 6.643], [0.567, 2.962, 7.207], [3.082, 6.84, 7.738], [0.187, 2.268, 10.26], [7.867, 2.301, 6.814], [8.279, 9.181, 8.84], [9.19, 0.723, 5.074], [6.716, 6.516, 8.59], [3.444, 5.372, 5.633], [4.472, 10.071, 8.266], [1.948, 3.514, 6.632], [8.548, 1.265, 13.658], [4.305, 10.449, 9.83], [2.856, 9.693, 5.863], [3.439, 6.059, 14.595], [6.486, 3.454, 10.835], [3.442, 5.804, 8.926], [6.709, 8.148, 10.586], [5.114, 3.47, 11.731], [8.104, 3.951, 8.834], [0.556, 2.949, 8.825], [3.469, 4.04, 6.583], [9.645, 8.581, 10.729], [7.447, 10.14, 6.61], [5.036, 4.914, 12.613], [2.343, 4.266, 11.04], [1.685, 8.859, 11.226], [9.643, 2.252, 14.438], [9.548, 3.67, 13.628], [3.98, 4.497, 8.088], [5.157, 0.792, 7.441], [2.164, 5.363, 9.841], [7.911, 10.304, 11.43], [2.486, 8.499, 12.62], [7.414, 4.981, 6.546], [8.089, 9.018, 10.415], [8.443, 4.92, 11.589], [7.502, 6.383, 19.746], [5.655, 9.585, 16.694], [8.01, 0.787, 19.806], [10.446, 5.454, 18.433], [4.256, 7.612, 18.123], [5.484, 5.16, 19.594], [8.163, 9.025, 13.737], [2.793, 1.36, 15.882], [5.917, 7.698, 20.252], [9.442, 2.562, 20.165], [2.409, 9.491, 23.938], [9.669, 10.392, 20.416], [2.406, 2.807, 22.412], [2.605, 2.173, 17.579], [5.906, 8.056, 22.418], [9.574, 9.75, 17.335], [4.157, 6.652, 21.932], [5.86, 2.67, 20.355], [9.408, 9.487, 23.943], [7.656, 9.174, 22.125], [2.406, 1.43, 23.885], [9.24, 7.299, 20.24], [0.182, 9.6, 15.663], [4.159, 0.141, 23.51], [2.443, 8.99, 17.985], [9.225, 3.212, 17.831], [2.407, 6.681, 23.888], [0.657, 9.174, 22.122], [0.66, 6.653, 21.931], [7.855, 9.56, 18.562], [0.657, 3.924, 22.12], [5.907, 2.807, 22.413], [7.658, 0.14, 23.511], [2.404, 4.239, 23.939], [7.655, 6.654, 21.932], [0.408, 8.468, 18.391], [4.156, 1.403, 21.928], [7.657, 5.39, 23.511], [0.659, 1.402, 21.927], [9.407, 2.806, 22.412], [8.573, 4.911, 16.741], [5.908, 4.235, 23.942], [5.776, 10.177, 14.034], [4.156, 5.391, 23.513], [7.658, 1.402, 21.928], [5.855, 9.037, 18.613], [0.658, 5.39, 23.51], [9.407, 6.677, 23.885], [0.487, 1.25, 19.802], [4.157, 3.925, 22.124], [2.283, 5.492, 19.497], [9.407, 8.056, 22.416], [7.336, 2.266, 18.256], [4.16, 9.177, 22.121], [9.407, 1.426, 23.881], [6.099, 0.028, 20.05], [2.408, 8.057, 22.415], [4.44, 1.224, 19.932], [0.658, 0.141, 23.508], [6.117, 7.442, 15.349], [3.944, 6.495, 19.794], [0.799, 3.085, 17.973], [5.906, 9.485, 23.946], [1.549, 0.364, 18.2], [9.408, 4.237, 23.94], [2.484, 2.025, 20.045], [1.817, 0.009, 14.832], [2.895, 9.111, 16.094], [0.632, 6.908, 19.713], [5.908, 1.425, 23.88], [7.658, 3.925, 22.122], [5.904, 6.676, 23.887], [6.678, 9.301, 15.196], [0.596, 1.562, 14.344], [4.911, 2.098, 12.471], [7.628, 6.219, 16.045], [7.701, 5.496, 14.296], [4.348, 0.448, 11.712], [3.967, 7.366, 15.968], [9.215, 2.532, 15.975], [6.022, 4.532, 17.018], [8.054, 10.172, 16.007], [3.708, 7.42, 12.402], [9.966, 6.277, 13.38], [6.091, 3.663, 18.54], [2.417, 7.983, 20.199], [2.057, 6.832, 17.201], [3.984, 10.097, 18.82], [1.307, 5.906, 14.037], [7.819, 4.499, 19.102], [0.789, 4.978, 15.723], [2.98, 9.994, 13.116], [9.542, 1.069, 18.176], [1.472, 5.138, 17.33], [8.874, 7.446, 15.862], [9.995, 8.182, 14.185]]}, "structure_after_r2SCAN": {"cell_angstrom": [10.5, 10.5, 29.0], "elements": "Si Si O O O Si O Si Si O O Si O O Si O O O O O O Si O O Si Si Si Si O O O Si O O O O Si O Si O O O O O Si O O O Si O O Si O Si O O Si O O O Si O Si O O O O O Si O Si O Hf O Hf O O O O O O O O O Hf Hf Hf Hf O O O O O O O Hf Hf Hf O O O O O Hf Hf O O O O Hf O Hf O O O Hf O Hf Hf O Hf O O Hf O O O O Hf Hf Hf O Hf O O O O O Hf O Hf O O O W O O W O Mg Mg O O O O O W O O O Mg O O O O W O Mg", "tags": "110100111011100001001011010000100110001000000011011111000101111100111011111111111121212121222112112221222221222212122122121212212121112121111222111111111111111111111111", "positions_angstrom": [[3.899, 5.822, 12.942], [5.758, 7.55, 9.363], [6.332, 1.3, 5.053], [2.498, 5.014, 12.426], [5.314, 8.679, 8.261], [4.929, 1.329, 5.907], [1.529, 7.964, 13.534], [8.104, 3.681, 10.433], [0.339, 9.578, 10.988], [9.841, 3.925, 6.781], [3.895, 3.59, 10.705], [8.752, 10.319, 12.749], [9.202, 2.472, 10.648], [1.359, 10.039, 5.3], [8.41, 9.022, 7.248], [3.289, 8.158, 5.48], [5.456, 6.79, 6.277], [6.996, 6.762, 17.523], [3.045, 9.826, 7.493], [9.927, 9.384, 6.819], [4.524, 6.598, 9.843], [8.284, 3.799, 7.242], [1.305, 2.999, 11.182], [10.38, 9.953, 12.551], [10.483, 0.13, 5.945], [9.091, 4.981, 12.995], [7.74, 1.018, 5.828], [6.879, 6.454, 6.971], [4.402, 2.863, 5.987], [0.426, 1.409, 6.815], [0.438, 0.545, 10.256], [3.821, 6.833, 6.26], [3.861, 0.31, 5.217], [3.034, 3.823, 16.888], [4.598, 2.052, 17.891], [8.003, 7.577, 6.643], [0.567, 2.962, 7.207], [3.082, 6.84, 7.738], [0.241, 2.196, 10.216], [7.867, 2.301, 6.814], [8.279, 9.181, 8.84], [9.19, 0.723, 5.074], [6.716, 6.516, 8.59], [3.444, 5.372, 5.633], [4.472, 10.071, 8.266], [1.948, 3.514, 6.632], [8.653, 1.199, 13.522], [4.333, 10.438, 9.833], [2.856, 9.693, 5.863], [3.521, 6.057, 14.487], [6.588, 3.373, 10.866], [3.442, 5.797, 8.916], [6.705, 8.124, 10.592], [5.195, 3.411, 11.709], [8.104, 3.951, 8.834], [0.556, 2.949, 8.825], [3.469, 4.04, 6.583], [9.645, 8.485, 10.694], [7.447, 10.14, 6.61], [5.136, 4.872, 12.551], [2.421, 4.161, 10.996], [1.715, 8.729, 10.989], [9.771, 2.175, 14.264], [9.745, 3.568, 13.42], [3.98, 4.497, 8.088], [5.157, 0.792, 7.441], [2.192, 5.298, 9.843], [7.978, 10.308, 11.319], [2.559, 8.415, 12.36], [7.414, 4.981, 6.546], [8.092, 8.962, 10.387], [8.597, 4.884, 11.444], [7.477, 6.087, 19.414], [5.538, 9.149, 16.298], [7.957, 0.504, 19.451], [10.375, 4.94, 18.288], [4.206, 7.286, 17.782], [5.388, 4.793, 19.208], [8.25, 8.934, 13.504], [2.937, 0.98, 15.556], [5.878, 7.357, 19.903], [9.433, 2.279, 19.838], [2.385, 9.12, 23.582], [9.606, 10.108, 20.06], [2.383, 2.436, 22.056], [2.649, 1.796, 17.211], [5.882, 7.685, 22.062], [9.537, 9.502, 17.029], [4.133, 6.281, 21.576], [5.878, 2.283, 20.005], [9.385, 9.116, 23.587], [7.633, 8.803, 21.769], [2.382, 1.06, 23.529], [9.21, 6.976, 19.878], [0.093, 9.447, 15.349], [4.135, -0.23, 23.154], [2.363, 8.652, 17.716], [9.222, 3.034, 17.64], [2.384, 6.31, 23.532], [0.634, 8.803, 21.766], [0.636, 6.282, 21.575], [7.795, 9.285, 18.181], [0.633, 3.553, 21.764], [5.883, 2.436, 22.056], [7.634, -0.231, 23.155], [2.381, 3.868, 23.583], [7.632, 6.283, 21.576], [0.293, 8.262, 18.132], [4.132, 1.032, 21.572], [7.634, 5.02, 23.155], [0.636, 1.031, 21.571], [9.384, 2.436, 22.056], [8.572, 4.796, 16.537], [5.885, 3.864, 23.586], [5.81, 10.075, 13.687], [4.133, 5.02, 23.157], [7.635, 1.032, 21.572], [5.814, 8.705, 18.265], [0.634, 5.019, 23.154], [9.384, 6.306, 23.529], [0.466, 0.939, 19.449], [4.134, 3.554, 21.768], [2.277, 5.03, 19.302], [9.384, 7.686, 22.06], [7.35, 1.997, 17.898], [4.137, 8.806, 21.765], [9.384, 1.056, 23.525], [6.07, -0.33, 19.714], [2.385, 7.686, 22.059], [4.427, 0.87, 19.597], [0.634, -0.23, 23.152], [6.287, 7.27, 14.892], [3.884, 6.134, 19.442], [0.858, 2.778, 17.656], [5.883, 9.114, 23.59], [1.516, 0.066, 17.844], [9.384, 3.866, 23.584], [2.475, 1.672, 19.724], [1.786, -0.247, 14.521], [2.764, 8.785, 15.841], [0.598, 6.567, 19.319], [5.885, 1.054, 23.524], [7.634, 3.554, 21.766], [5.881, 6.305, 23.531], [6.715, 9.18, 14.841], [0.703, 1.446, 14.214], [4.975, 2.067, 12.488], [7.714, 6.108, 15.768], [7.856, 5.359, 14.06], [4.493, 0.398, 11.712], [4.257, 7.428, 15.679], [9.289, 2.474, 15.765], [6.026, 4.155, 16.646], [7.923, 10.128, 15.747], [3.772, 7.332, 12.254], [10.134, 6.175, 13.246], [6.042, 3.332, 18.171], [2.384, 7.624, 19.866], [1.812, 6.506, 17.368], [3.948, 9.778, 18.463], [1.451, 5.878, 13.958], [7.74, 4.205, 18.823], [0.887, 4.82, 15.55], [3.05, 9.903, 12.855], [9.531, 0.828, 17.852], [1.49, 4.703, 17.188], [8.944, 7.375, 15.711], [10.036, 8.048, 13.922]]}, "run_times": ["melt and quench of 2 cells with the learned potential PET-MAD, 64 runs (168 atoms): 2,163 to 6,279 s each on 4 vCPUs (AMD EPYC, Intel Xeon).", "r²SCAN relaxation, 128 runs (168 atoms): 108 to 1,215 s each on 16 vCPUs (AMD EPYC, Intel Xeon).", "HSE06 single point, 4 runs (168 atoms): 489 to 774 s each on 16 vCPUs (AMD EPYC)."]}